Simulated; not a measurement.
{"formula": "V5As3", "space_group": "I4/mcm", "property": "relaxed structure and formation energy", "method": {"name": "r²SCAN", "program": "dft", "known_error": "On magnetic metals in our tests, it missed measured formation enthalpies by 0.08 eV per atom and volumes by 2% on average. Its competing phases and elements may have used any of our builds. Put on one zero, their energies agreed within 0.13 meV per atom in nine of ten, but about one magnetic run in fifty ended in another state."}, "notes": ["A learned potential took the relaxation's first steps, and DFT finished it. No distortion of lower symmetry was looked for, except any that an order of spins or orbitals brings, so the crystal may be unstable against one.", "The hull is built from a list of measured and predicted phases of these elements, in the same method. Most of those were relaxed by a learned potential and then loosely by DFT, which in a few left the potential's cell as it was.", "In our tests the cohesive energies of 22 transition metals missed by 0.4 eV per atom on average, and a compound carries its elements' errors in proportion.", "The states at the Fermi level are averaged over about 0.1 eV.", "A label such as V1 counts that element's sites, in the structure's order.", "The formation energy is relative to bcc V and black As (not its usual form).", "A real form can lie above another if it is made at high pressure or temperature. DFT can also misrank two forms, as r²SCAN puts rutile above anatase, and hcp Co above bcc.", "r²SCAN can give a metal moments that are too large, or that the real one lacks, and can choose the wrong order."], "values": {"formation_energy_eV_per_atom": -0.5, "energy_above_hull_meV_per_atom": 99, "cohesive_energy_eV_per_atom": 4.5, "band_gap_eV": 0.0, "states_at_fermi_level_per_eV_per_atom": 0.65, "unenhanced_sommerfeld_coefficient_mJ_per_K2_per_mol_of_atoms": 1.54, "density_g_per_cm3": 7.17, "volume_Å3_per_atom": 13.87, "magnetic_order": "antiferromagnetic", "kind_of_order_is_decided_in_this_method": true, "net_moment_μB_per_formula_unit": 0.0, "dimensions_of_bonding": 3, "is_polar": false, "nearest_neighbours_Å": {"As–As": 2.45, "V–V": 2.45, "V–As": 2.51}, "neighbours": {"V1": "10 V (2 at 2.45 and 8 at 2.97 Å) and 4 As at 2.51 Å [VAs₄ tetrahedron, angles 104 to 121°]", "V2": "6 As at 2.52 to 2.78 Å and 9 V at 2.59 to 3.24 Å", "As1": "2 As at 2.45 Å and 8 V at 2.60 Å", "As2": "10 V at 2.51 to 2.78 Å"}, "lowest_mixture_of_other_formulas": [{"formula": "V4As3", "space_group": "C2/m", "share_of_atoms": 0.7, "formation_energy_eV_per_atom": -0.629, "structure_is_from": "the Materials Project"}, {"formula": "V3As", "space_group": "Pm-3n", "share_of_atoms": 0.3, "formation_energy_eV_per_atom": -0.527, "structure_is_from": "the Materials Project"}], "energy_above_that_mixture_meV_per_atom": 99}, "structure": {"cell": {"a": 9.513, "c": 4.906}, "sites": [["V", "4b", 0, 0.5, 0.25], ["V", "16k", 0.0801, 0.2272, 0], ["As", "4a", 0, 0, 0.25], ["As", "8h", 0.1625, 0.6625, 0]], "relaxed_in": "r²SCAN", "before_relaxation": {"source": "a calculated one from the Materials Project", "space_group": "I4/mcm", "cell": {"a": 9.438, "c": 4.885}, "sites": [["V", "4b", 0, 0.5, 0.25], ["V", "16k", 0.079, 0.2277, 0], ["As", "4a", 0, 0, 0.25], ["As", "8h", 0.1636, 0.6636, 0]]}}, "notes_on_the_results": {"notes": ["Through its 4 As, V1 shares edges with 10 V, and corners with 16 V (V–As–V 119 to 138°). Through its 6 As, V2 shares faces with 7 V, edges with 5 V, and corners with 19 V (V–As–V 117 to 172°).", "Another structure of this formula, one from the Materials Project in space group Pnma, lies 74 meV per atom below the crystal. That structure has a formation energy of −0.573 eV per atom and 15.0 Å³ per atom, and is listed with 32 atoms in its primitive cell. On its own mesh of k-points, that structure's gap is zero in r²SCAN (a full calculation may find another magnetic order, and a gap that differs by about 1 eV). The Materials Project or the COD lists a sample in that space group.", "The relaxed crystal is itself among the listed phases, one from the Materials Project, and the Materials Project or the COD lists a sample in its space group."]}, "run_times": {"relaxation_and_ground_state": ["r²SCAN single point, 4 runs (16 atoms): from 14 s (256 k-points, light settings) to 28 s (500 k-points) on 4 vCPUs (AMD EPYC), summing to 76 s.", "r²SCAN single point, 8 runs (spin-polarised): from 14 s (16 atoms, 256 k-points, light settings) to 36 s (32 atoms, 128 k-points, light settings) on 16 vCPUs (AMD EPYC), summing to 3.4 min.", "r²SCAN relaxation, 3 runs (16 atoms, 160 k-points): from 10 s (5 steps) to 26 s (spin-polarised, 6 steps) on 16 vCPUs (AMD EPYC), summing to 51 s.", "r²SCAN single point with band energies (16 atoms, 384 k-points, bands at 166 k-points, spin-polarised): 44 s on 16 vCPUs (AMD EPYC).", "Together these used 85 vCPU-minutes."]}}